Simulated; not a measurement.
{"formula": "K3Lu(PO4)2", "space_group": "P-3", "property": "orbital make-up of the electronic states", "method": {"name": "r²SCAN, with Löwdin's projections of the states", "program": "our DFT code", "known_error": "In our tests on 61 crystals, our DFT code and VASP agreed within 0.05 eV on a centre and 1 point on a share nine times in ten, but another choice of orbitals often changes a share by 10 to 60% of itself, and typically moves a centre by 0.1 eV, or by 0.3 for an early metal's d and 0.7 for a metal's p."}, "notes": ["Our DFT code projects the states on free atoms' orbitals, made orthogonal by Löwdin's method, and our own script averages over energy, so counts and shares are approximate.", "A shell's centre is the mean energy of the middle 80% of its filled states, over all its element's atoms, and its marks are the means around their 10% and 90% points. Its count includes its share of the bonds, so a formally empty shell has one too.", "What a shell has below the lowest energy that is counted, as in the 2s bands of N, O and F, is left out, so its count can be short.", "Energies are from the valence-band top, and states are counted down to −12 eV, or −17 for K 3p. A shell may have gaps between its marks, so its centre is a mean and needn't be a level. Weight in a distant band can pull a mark far out, and the centre too.", "The shares of the highest filled and the lowest empty state are means over any states that are degenerate with them. Those within 0.3 eV can differ, since a flatter band nearby can outweigh that state.", "The d shell of Lu is wide enough to take in part of the neighbours' states, so its weight in the filled states can be too high.", "r²SCAN puts Lu's filled 4f levels too high, so their centre is too shallow, and their share of the highest filled states can be too high.", "These states are calculated without spin–orbit coupling, which would split Lu 4f.", "The remaining notes are on the crystal's structure and ground state.", "The gap in r²SCAN is typically 20 to 30% too narrow, by our tests."], "caution": "Some of these results are doubtful; see the notes after them.", "values": {"filled_shells": {"K 3p": {"electrons_per_atom": 6.0, "centre_eV": -11.39, "lower_mark_eV": -11.8, "upper_mark_eV": -11.2}, "Lu 5d": {"electrons_per_atom": 1.3, "centre_eV": -3.6, "lower_mark_eV": -7.1, "upper_mark_eV": -0.9}, "Lu 4f": {"electrons_per_atom": 14.0, "centre_eV": -1.68, "lower_mark_eV": -2.2, "upper_mark_eV": -1.3}, "P 3p": {"electrons_per_atom": 1.1, "centre_eV": -4.66, "lower_mark_eV": -5.6, "upper_mark_eV": -2.4}, "O 2p": {"electrons_per_atom": 5.1, "centre_eV": -2.35, "lower_mark_eV": -5.7, "upper_mark_eV": -0.2}}, "shares_within_0.3_eV_of_the_valence_band_top_percent": {"O 2p": 95, "Lu 4f": 2, "the rest": 2}, "shares_within_0.3_eV_of_the_conduction_band_bottom_percent": {"O 2p": 2, "Lu 5d": 1, "the rest": 97}, "shares_of_the_highest_filled_state_percent": {"O 2p": 95, "Lu 4f": 3, "the rest": 2}, "shares_of_the_lowest_empty_state_percent": {"Lu 5d": 1, "the rest": 99}}, "structure": {"cell": {"a": 9.627, "c": 7.666}, "sites": [["K", "1a", 0, 0, 0], ["K", "2d", "1/3", "2/3", 0.0094], ["K", "6g", 0.0016, 0.3345, 0.2516], ["Lu", "1b", 0, 0, 0.5], ["Lu", "2d", "1/3", "2/3", 0.535], ["P", "6g", 0.0128, 0.6723, 0.2662], ["O", "6g", 0.0085, 0.1867, 0.6693], ["O", "6g", 0.0719, 0.7021, 0.0796], ["O", "6g", 0.1396, 0.6624, 0.3835], ["O", "6g", 0.1498, 0.4853, 0.713]], "relaxed_in": "r²SCAN", "starting_structure": "a measured one from the Crystallography Open Database"}, "ground_state": {"method": "r²SCAN", "program": "our DFT code", "energy_above_hull_meV_per_atom": 0, "magnetic_order": "none"}, "notes_on_the_results": {"notes": ["The highest energy at which K 3p holds most of the states is −11.22 eV, and the next band begins 3.30 eV above that.", "The rest of the states lies in shells that aren't named, such as most elements' outer s, or in no orbital, as between the atoms. At the conduction-band bottom it is so large that the named shells are a poor description. Most metals' empty p shells aren't projected on, so their neighbours' counts and shares take in part of that weight."]}, "run_times": {"this_property": ["Our DFT code, r²SCAN single point with density of states (42 atoms, 36 k-points, 392-point k-mesh for the density of states): 90 s on 16 vCPUs (AMD EPYC)."]}}